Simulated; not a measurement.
{"formula": "HoMnGe", "space_group": "Pnma", "property": "optical response and colour of a metal", "method": {"name": "r²SCAN", "program": "our DFT code", "known_error": "In our tests on 21 metals, its reflectance near 633 nm missed the measured one by 4 percentage points in the median, but by 19 to 28 in copper, TiN and AuAl₂, and in an earlier test by 38 in VN."}, "notes": ["The spectrum is that of independent particles, without local fields or spin–orbit coupling. The free electrons' damping isn't calculated, but taken as 0.1 eV. The transitions between bands are smeared by 0.1 eV, and their lifetimes, which would smooth peaks and dips, are left out.", "A reflectance is a flat surface's at normal incidence, and the colour is that of its mirror reflection in daylight. They and ε are means over polarisations. The film is free-standing and has that mean ε, and the sunlight is AM1.5G. The sphere is far smaller than the wavelength, and a value for a range is a mean over photon energy. The dip is the lowest clear local minimum from 390 to 750 nm, and its place is only rough.", "These are the figures of the magnetic order that is given, and can change much with that order. The plasma energy and colour can be far off if the moments are false. The 4f electrons of Ho are held in the core, so every transition from or to them is missing.", "The lowest plasmon is taken as the first energy at which ε₁ rises through zero with an ε₂ under 2, or under 5 if that zero is sharp. The strongest peak of energy loss can lie far higher. Over 8 eV ε₁ often grazes zero, so the plasmon can be many eV wide, and another zero could have counted. Its energy hasn't been tested against measurement.", "The remaining notes are on the crystal's structure and ground state.", "Ho is calculated as trivalent, with its 4f electrons held in the core, so their moment and levels are left out. Its PAW file is pslibrary's, regenerated with an added f projector that was set by agreement with VASP.", "A non-collinear magnetic order, of which none was calculated, may be lower.", "r²SCAN can give a metal moments that are too large, or that the real one lacks, and can choose the wrong order.", "r²SCAN's large moments on Mn made several metals' volumes over 5% too large in our tests."], "values": {"unscreened_plasma_energy_of_free_electrons_eV": 1.94, "least_unscreened_plasma_energy_over_polarisations_eV": 1.82, "polarisation_of_plasmon_and_onset": "along b", "lowest_plasmon_eV": 15.65, "interband_onset_eV": null, "reflectance_percent": {"450 nm": 47, "550 nm": 44, "633 nm": 43, "650 nm": 45}, "permittivity_at_633_nm": {"ε1": 4.5, "ε2": 14}, "dip_in_reflectance": {"wavelength_nm": 610, "reflectance_percent": 42}, "interband_ε2": {"0.5 eV": 34, "0.75 eV": 26, "1 eV": 22, "1.25 eV": 22, "1.5 eV": 20, "2 eV": 14, "3 eV": 11, "5 eV": 9.1}, "colour_CIELAB": {"L*": 72, "a*": -2, "b*": -3, "C*": 3}, "sunlight_absorbed_by_an_opaque_piece_percent": 52, "daylight_through_a_10_nm_film_percent": 29, "width_of_hyperbolic_range_eV": 0.0, "absorption_of_a_small_sphere_in_water_um2_per_um3": {"400 to 700 nm": 15, "700 to 1350 nm": 5.3}, "mean_interband_ε2_from_800_to_2500_nm": 24}, "structure": {"cell": {"a": 6.995, "b": 4.121, "c": 8.119}, "sites": [["Ho", "4c", 0.0236, 0.25, 0.1816], ["Mn", "4c", 0.1423, 0.25, 0.5618], ["Ge", "4c", 0.2723, 0.25, 0.8809]], "relaxed_in": "r²SCAN", "starting_structure": "a measured one from the Crystallography Open Database"}, "ground_state": {"method": "r²SCAN", "program": "our DFT code", "energy_above_hull_meV_per_atom": 0, "magnetic_order_without_4f_moments": "antiferromagnetic"}, "notes_on_the_results": {"notes": ["The free electrons' plasma energy is 1.94 eV (1.8 along a, 2.1 along b and 1.9 along c). The plasmon is given for light polarised along b, where the crystal conducts best. That polarisation's ε₁ first rises through zero at 0.33 eV, but with an ε₂ of 40 that is too damped to count as a plasmon. The lowest zero that is sharp, or has little loss, is the plasmon at 15.65 eV.", "Up to 8 eV, the mean ε₂ of the transitions between bands has a local peak of 18 at 2.5 eV. For light polarised along b, the ε₂ of the transitions between bands is already over 1 at 0.3 eV, the lowest energy that is looked at, so no onset is given. A clear window, in which it stays under 1 just above the plasmon, is looked for only where the plasmon lies under 5 eV.", "At 633 nm, depending on the polarisation, it reflects 46% along a, 43% along b and 40% along c, a contrast of 6 points.", "The absorption of a small sphere of it in water has no strong, clear peak between 0.5 and 5 eV, but rises to 49 μm² per μm³ by 5 eV. The sphere's plasmon needs ε₁ near −3.5 and a small ε₂.", "From 4.53 eV to 5.23 eV, ε₁ is negative for one polarisation and positive for another, and that is the widest of several such stretches. But to count as hyperbolic it has to be larger in size than ε₂ in both, and no such range is 0.05 eV wide. Within that stretch it comes nearest at 4.80 eV, where ε is 1.2 + 8.9i along a, 1.5 + 9.9i along b and −0.25 + 8.6i along c."]}, "run_times": {"this_property": ["Our DFT code, r²SCAN single point with independent-particle optics (12 atoms, 360 k-points, 108 empty bands, spin-polarised): 87 min on 16 vCPUs (AMD EPYC)."]}}